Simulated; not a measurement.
{"formula": "SrLa2Ga6", "space_group": "P6/mmm", "property": "Bader charges", "method": {"name": "r²SCAN, with Bader's analysis of the density", "program": "our DFT code", "known_error": "In our tests on over 100 crystals, our DFT code's and VASP's mean charges of an element differed by 0.01 e in the median, and by about 0.3 e at most, in perchlorates, where our DFT code's match a calculation with all the electrons."}, "notes": ["A Bader charge is not an oxidation state: in a salt it's usually smaller, and in an alloy it also counts how the atoms share the space.", "Our own script averages the atoms' charges, and gives any maximum of the density on a bond between two like atoms of a non-metal or metalloid to those atoms.", "Electrons between the atoms, as in an electride, count as an atom's unless the density has a maximum there."], "values": {"mean_charges_e": {"Sr": 1.37, "La": 1.48, "Ga": -0.72}, "mean_basin_volumes_Å3": {"Sr": 19.8, "La": 24.8, "Ga": 25.0}}, "structure": {"cell": {"a": 7.459, "c": 4.555}, "sites": [["Sr", "1a", 0, 0, 0], ["La", "2c", "1/3", "2/3", 0], ["Ga", "6k", 0.3353, 0, 0.5]], "relaxed_in": "r²SCAN", "starting_structure": "a calculated one from the Alexandria database"}, "ground_state": {"method": "r²SCAN", "program": "our DFT code", "energy_above_hull_meV_per_atom": 10, "magnetic_order": "none"}, "run_times": {"this_property": ["Our DFT code, r²SCAN single point with Bader charges (9 atoms, 539 k-points): 19 s on 4 vCPUs (AMD EPYC)."]}}